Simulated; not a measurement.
{"formula": "TlAlP2O7", "space_group": "P2_1/c", "property": "electric field gradients and quadrupole couplings", "method": {"name": "r²SCAN", "program": "dft", "known_error": "In our tests on 74 crystals, 83 quadrupole couplings of various elements lay typically 10% from the measured ones, and within 25% four times in five, though small ones can be far off."}, "notes": ["The gradients are for atoms at rest. Vzz is the tensor's principal value of largest size. A coupling is the size of eQVzz/h, for the isotope's tabulated quadrupole moment Q (Stone, IAEA, INDC(NDS)-0833, 2021). A site's number counts its element's sites in the structure's order.", "Spin–orbit coupling is left out, which can move the gradients at and beside Tl. In our tests it moved some heavy elements' by next to nothing, and Bi's in Bi₂Se₃ by over half.", "We haven't compared a gradient at Tl with measurement, so the known error doesn't cover it.", "The remaining notes are on the crystal's structure and ground state.", "The gap in r²SCAN is typically 20 to 30% too narrow, by our tests.", "With spin–orbit coupling a gap in r²SCAN is usually too narrow, so it needn't be nearer the real one than the gap without."], "caution": "Some of these results are doubtful; see the notes after them.", "structure": {"cell": {"a": 7.468, "b": 9.671, "c": 8.12, "beta": 106.16}, "sites": [["Tl", "4e", 0.186, 0.1928, 0.0472], ["Al", "4e", 0.2401, 0.5997, 0.2598], ["P", "4e", 0.1272, 0.5958, 0.8338], ["P", "4e", 0.4297, 0.6283, 0.6856], ["O", "4e", 0.024, 0.0014, 0.7723], ["O", "4e", 0.0918, 0.7417, 0.7612], ["O", "4e", 0.1526, 0.5884, 0.0224], ["O", "4e", 0.3203, 0.6025, 0.502], ["O", "4e", 0.3195, 0.5447, 0.8008], ["O", "4e", 0.3768, 0.0658, 0.7652], ["O", "4e", 0.4369, 0.7208, 0.2407]], "relaxed_in": "r²SCAN", "starting_structure": "a guess, made by putting other elements into another crystal's structure, and relaxing or resizing it with learned potentials"}, "values": {"sites": {"Tl": {"Vzz_1e21_V_per_m2": -7.7, "asymmetry": 0.83}, "Al": {"Vzz_1e21_V_per_m2": 0.32, "asymmetry": 0.82, "Vzz_axis": "towards a neighbouring O", "isotope": "27Al", "quadrupole_coupling_size_MHz": 1.13, "highest_NQR_line_MHz": 0.308}, "P1": {"Vzz_1e21_V_per_m2": 4.83, "asymmetry": 0.13}, "P2": {"Vzz_1e21_V_per_m2": 5.36, "asymmetry": 0.2}, "O1": {"Vzz_1e21_V_per_m2": 9.72, "asymmetry": 0.18, "isotope": "17O", "quadrupole_coupling_size_MHz": 6.02, "highest_NQR_line_MHz": 1.79}, "O2": {"Vzz_1e21_V_per_m2": 8.99, "asymmetry": 0.27, "isotope": "17O", "quadrupole_coupling_size_MHz": 5.57, "highest_NQR_line_MHz": 1.65}, "O3": {"Vzz_1e21_V_per_m2": 10.5, "asymmetry": 0.18, "isotope": "17O", "quadrupole_coupling_size_MHz": 6.51, "highest_NQR_line_MHz": 1.94}, "O4": {"Vzz_1e21_V_per_m2": 10.4, "asymmetry": 0.14, "isotope": "17O", "quadrupole_coupling_size_MHz": 6.46, "highest_NQR_line_MHz": 1.93}, "O5": {"Vzz_1e21_V_per_m2": 12.5, "asymmetry": 0.55, "isotope": "17O", "quadrupole_coupling_size_MHz": 7.76, "highest_NQR_line_MHz": 2.21}, "O6": {"Vzz_1e21_V_per_m2": 10.0, "asymmetry": 0.28, "isotope": "17O", "quadrupole_coupling_size_MHz": 6.21, "highest_NQR_line_MHz": 1.83}, "O7": {"Vzz_1e21_V_per_m2": 9.86, "asymmetry": 0.3, "isotope": "17O", "quadrupole_coupling_size_MHz": 6.1, "highest_NQR_line_MHz": 1.8}}}, "ground_state": {"method": "r²SCAN", "program": "dft", "energy_above_hull_meV_per_atom": 0, "magnetic_order": "none"}, "notes_on_the_results": {"notes": ["By Löwdin's projections, Al's p orbital along the axis of Vzz holds 0.41 electrons, and the two across it 0.42 each on average. These counts move charge from anions to cations, so they compare only between sites with like neighbours, and to about 0.03 electron. In our tests an imbalance of under 0.2 electron followed the gradient poorly.", "Where the asymmetry is near 1, Vzz's sign and axis say little.", "The remaining notes are on the crystal's structure and ground state.", "The ground state's band edges weren't searched for again with spin–orbit coupling, so its gap with that may be too wide."]}, "run_times": {"this_property": ["r²SCAN single point with electric field gradients (44 atoms, 72 k-points): 27 s on 16 vCPUs (Intel Xeon).", "r²SCAN single point (44 atoms, 72 k-points): 23 s on 16 vCPUs (Intel Xeon).", "Together these used 13 vCPU-minutes."]}}